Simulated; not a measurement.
{"formula": "Y3In3PaSe8", "space_group": "R-3m", "property": "orbital make-up of the electronic states", "method": {"name": "r²SCAN+rVV10, with Löwdin's projections of the states", "program": "our DFT code", "known_error": "In our tests on 61 crystals, our DFT code and VASP agreed within 0.05 eV on a centre and 1 point on a share nine times in ten, but another choice of orbitals often changes a share by 10 to 60% of itself, and typically moves a centre by 0.1 eV, or by 0.3 for an early metal's d and 0.7 for a metal's p."}, "notes": ["Our DFT code projects the states on free atoms' orbitals, made orthogonal by Löwdin's method, and our own script averages over energy, so counts and shares are approximate.", "A shell's centre is the mean energy of the middle 80% of its filled states, over all its element's atoms, and its marks are the means around their 10% and 90% points. Its count includes its share of the bonds, so a formally empty shell has one too.", "Energies are from the valence-band top, and states are counted down to −12 eV, or −17 for Y 4d, In 5s, In 5p, Pa 6d and Se 4p. A shell may have gaps between its marks, so its centre is a mean and needn't be a level. Weight in a distant band can pull a mark far out, and the centre too.", "In reality the 5f states of Pa are much changed by spin–orbit coupling and by correlation, which are left out, so their figures are only a rough guide.", "The shares of the highest filled and the lowest empty state are means over any states that are degenerate with them. Those within 0.3 eV can differ, since a flatter band nearby can outweigh that state.", "The rest of the states lies in shells that aren't named, such as most elements' outer s, or in no orbital, as between the atoms. Most metals' empty p shells aren't projected on, so their neighbours' counts and shares take in part of that weight.", "The d shells of Y and Pa are wide enough to take in part of the neighbours' states, so their weight in the filled states can be too high.", "These states are calculated without spin–orbit coupling, which would split In 5p and Se 4p.", "The remaining notes are on the crystal's structure and ground state.", "Few compounds of Pa have been made, so a missing competing phase is likelier than usual.", "A partly filled 5f shell has several states in r²SCAN, and a calculation can end in one that is up to 0.1 eV per atom above the lowest, with another gap and another ranking of the magnetic orders.", "r²SCAN puts the filled 5f levels of protactinium too high and the empty ones too low, so the real gap may be much wider than r²SCAN's.", "With spin–orbit coupling a gap in r²SCAN+rVV10 is usually too narrow, so it needn't be nearer the real one than the gap without.", "r²SCAN+rVV10 can choose the wrong magnetic order, or give one to a crystal that really has none."], "caution": "The crystal's structure or ground state is in some doubt; see the notes after the results.", "values": {"filled_shells": {"Y 4d": {"electrons_per_atom": 1.8, "centre_eV": null, "lower_mark_eV": null, "upper_mark_eV": -1.9}, "In 5s": {"electrons_per_atom": 1.9, "centre_eV": -3.69, "lower_mark_eV": -5.9, "upper_mark_eV": -1.3}, "In 5p": {"electrons_per_atom": 0.9, "centre_eV": null, "lower_mark_eV": null, "upper_mark_eV": -2.9}, "Pa 6d": {"electrons_per_atom": 2.4, "centre_eV": null, "lower_mark_eV": null, "upper_mark_eV": -2.4}, "Pa 5f": {"electrons_per_atom": 1.8, "centre_eV": -1.01, "lower_mark_eV": -3.2, "upper_mark_eV": 0.0}, "Se 4p": {"electrons_per_atom": 4.6, "centre_eV": -3.27, "lower_mark_eV": -4.8, "upper_mark_eV": -2.0}}, "shares_within_0.3_eV_of_the_valence_band_top_percent": {"Pa 5f": 96, "Se 4p": 1, "Y 4d": 1, "In 5p": 1, "In 5s": 1, "the rest": 1}, "shares_within_0.3_eV_of_the_conduction_band_bottom_percent": {"Pa 5f": 42, "Y 4d": 33, "Pa 6d": 8, "Se 4p": 6, "In 5p": 6, "the rest": 5}, "shares_of_the_highest_filled_state_percent": {"Pa 5f": 96, "Se 4p": 2, "Y 4d": 1, "In 5s": 1}, "shares_of_the_lowest_empty_state_percent": {"Pa 5f": 56, "Y 4d": 27, "In 5p": 11, "Se 4p": 2, "the rest": 3}}, "structure": {"cell": {"a": 8.239, "c": 22.971}, "sites": [["Y", "9d", 0.5, 0, 0.5], ["In", "9e", 0.5, 0, 0], ["Pa", "3b", 0, 0, 0.5], ["Se", "6c", 0, 0, 0.2362], ["Se", "18h", 0.1664, 0.8336, 0.57]], "relaxed_in": "r²SCAN+rVV10", "starting_structure": "a calculated one from the Alexandria database"}, "ground_state": {"method": "r²SCAN+rVV10", "program": "our DFT code", "energy_above_hull_meV_per_atom": 48, "magnetic_order": "antiferromagnetic", "kind_of_order_is_decided_in_this_method": false}, "notes_on_the_results": {"notes": ["Part of Y 4d lies far down, among the s bands, which pull its lower mark down to −11.7 eV, and can pull its centre too, which comes out at −4.09 eV, so neither is given as a value.", "Part of In 5p lies far down, among the s bands, which pull its lower mark down to −13.3 eV, and can pull its centre too, which comes out at −5.21 eV, so neither is given as a value.", "Part of Pa 6d lies far down, among the s bands, which pull its lower mark down to −13.4 eV, and can pull its centre too, which comes out at −4.96 eV, so neither is given as a value.", "The remaining notes are on the crystal's structure and ground state.", "The ground state's moments on protactinium are the spins alone, without the orbital moments that spin–orbit coupling brings. The real moments on protactinium, and their order, may be quite different, or they may vanish.", "The magnetic order is undecided, since the lowest states are too close to rank with confidence. The spins lie 8.2 Å or more apart and hardly couple, so they would be paramagnetic at all but the lowest temperatures.", "The gap depends on the order: in r²SCAN+rVV10 and on the same k-points, another state, with a net moment of 1.0 μB per formula unit, has a gap that is 0.08 eV narrower.", "The ground state's band edges weren't searched for again with spin–orbit coupling, so its gap with that may be too wide."]}, "run_times": {"this_property": ["Our DFT code, r²SCAN+rVV10 single point with density of states (30 atoms, 48 k-points, 256-point k-mesh for the density of states, spin-polarised): 4.7 min on 16 vCPUs (Intel Xeon)."]}}